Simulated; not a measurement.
{"formula": "Sr3As4", "space_group": "Fdd2", "property": "orbital make-up of the electronic states", "method": {"name": "r²SCAN+rVV10, with Löwdin's projections of the states", "program": "our DFT code", "known_error": "In our tests on 61 crystals, our DFT code and VASP agreed within 0.05 eV on a centre and 1 point on a share nine times in ten, but another choice of orbitals often changes a share by 10 to 60% of itself, and typically moves a centre by 0.1 eV, or by 0.3 for an early metal's d and 0.7 for a metal's p."}, "notes": ["Our DFT code projects the states on free atoms' orbitals, made orthogonal by Löwdin's method, and our own script averages over energy, so counts and shares are approximate.", "A shell's centre is the mean energy of the middle 80% of its filled states, over all its element's atoms, and its marks are the means around their 10% and 90% points. Its count includes its share of the bonds, so a formally empty shell has one too.", "Energies are from the valence-band top, and states are counted down to −17 eV. A shell may have gaps between its marks, so its centre is a mean and needn't be a level. Weight in a distant band can pull a mark far out, and the centre too.", "The shares of the highest filled and the lowest empty state are means over any states that are degenerate with them. Those within 0.3 eV can differ, since a flatter band nearby can outweigh that state.", "The rest of the states lies in shells that aren't named, such as most elements' outer s, or in no orbital, as between the atoms. Most metals' empty p shells aren't projected on, so their neighbours' counts and shares take in part of that weight.", "The empty d shell of Sr is projected on for the shares, and not for the counts.", "The d shell of Sr is wide enough to take in part of the neighbours' states, so its weight in the filled states can be too high."], "caution": "The crystal's structure or ground state is in some doubt; see the notes after the results.", "values": {"filled_shells": {"As 4s": {"electrons_per_atom": 1.7, "centre_eV": -10.07, "lower_mark_eV": -12.4, "upper_mark_eV": -6.6}, "As 4p": {"electrons_per_atom": 4.1, "centre_eV": -2.06, "lower_mark_eV": -4.9, "upper_mark_eV": -0.4}}, "shares_within_0.3_eV_of_the_valence_band_top_percent": {"As 4p": 76, "Sr 4d": 19, "As 4s": 2, "the rest": 3}, "shares_within_0.3_eV_of_the_conduction_band_bottom_percent": {"As 4p": 45, "Sr 4d": 42, "As 4s": 8, "the rest": 5}, "shares_of_the_highest_filled_state_percent": {"As 4p": 79, "Sr 4d": 16, "As 4s": 2, "the rest": 2}, "shares_of_the_lowest_empty_state_percent": {"Sr 4d": 49, "As 4p": 40, "As 4s": 8, "the rest": 4}}, "structure": {"cell": {"a": 14.843, "b": 17.858, "c": 5.976}, "sites": [["Sr", "8a", 0, 0, 0], ["Sr", "16b", 0.002, 0.1672, 0.4744], ["As", "16b", 0.0859, 0.3298, 0.4813], ["As", "16b", 0.0858, 0.4978, 0.0012]], "relaxed_in": "r²SCAN+rVV10", "starting_structure": "a measured one from the Crystallography Open Database"}, "ground_state": {"method": "r²SCAN+rVV10", "program": "our DFT code", "energy_above_hull_meV_per_atom": 0, "magnetic_order": "none"}, "notes_on_the_results": {"notes": ["The remaining notes are on the crystal's structure and ground state.", "At its size, the gap in r²SCAN+rVV10 is typically 20 to 40% too narrow, by our tests, and can be under half the real one."]}, "run_times": {"this_property": ["Our DFT code, r²SCAN+rVV10 single point with density of states, 2 runs (14 atoms, 6×6×6 k-mesh, 11×11×11 k-mesh for the density of states): 94 to 95 s each on 16 vCPUs (AMD EPYC).", "Of these, the runs added for the analysis of the shells used 25 vCPU-minutes.", "Of these, the runs added for the analysis of the band edges used 25 vCPU-minutes."]}}